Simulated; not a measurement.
{"formula": "CsAgCl4", "space_group": "C2/c", "property": "effective masses", "method": {"name": "r²SCAN+rVV10 without spin–orbit coupling or phonons, as the bare bands' conductivity masses, averaged over each edge's carriers at 300 K", "program": "The DFT code and BoltzTraP2 26.3.1"}, "notes": ["A carrier's mass is the harmonic mean over directions.", "The distance to the next band is the least at one k-point, among the states within 0.1 eV of the edge.", "Coordinates of k are in the reciprocal axes of the conventional cell.", "The remaining notes are on the crystal's structure and ground state.", "The gap of a halide in r²SCAN+rVV10 is typically 25 to 35% too narrow, by our tests."], "caution": "Some of these results are doubtful; see the notes after them.", "values": {"electron_mass_mₑ": 2.6, "electron_masses_by_direction_mₑ": {"at 11° from the normal to the bc plane": 1.2, "at 11° from c": 4.5, "along b": 7.5}, "electron_density_of_states_mass_mₑ": 7.3, "effective_density_of_conduction_states_at_300_K_per_cm3": 4.9e+20, "conduction_bottom_at": "near k = (0, 0.47, 0)", "distance_to_the_next_conduction_band_eV": 0.03, "hole_mass_mₑ": 6.0, "hole_masses_by_direction_mₑ": {"along b": 3.3, "at 19° from c": 8.0, "at 19° from the normal to the bc plane": 15}, "hole_density_of_states_mass_mₑ": 8.1, "effective_density_of_valence_states_at_300_K_per_cm3": 5.8e+20, "valence_top_at": "zone-boundary point k = (0.5, 0.5, −0.5)", "distance_to_the_next_valence_band_eV": 0.0}, "structure": {"cell": {"a": 14.212, "b": 6.265, "c": 8.147, "beta": 104.8}, "sites": [["Cs", "4e", 0, 0.1506, 0.25], ["Ag", "4c", 0.25, 0.25, 0], ["Cl", "8f", 0.0893, 0.358, 0.9219], ["Cl", "8f", 0.2044, 0.0525, 0.6265]], "relaxed_in": "r²SCAN+rVV10", "starting_structure": "a calculated one, made by putting other elements into a structure from the Materials Project or the Crystallography Open Database and relaxing it with the learned potential PET-OMat"}, "ground_state": {"method": "r²SCAN+rVV10", "program": "dft", "energy_above_hull_meV_per_atom": 55, "magnetic_order": "none"}, "notes_on_the_results": {"notes": ["The gap of these bands, 1.22 eV, is well under HSE06's with spin–orbit coupling, 2.12, so their edges may be other states than the real ones, or have other shapes.", "The remaining notes are on the crystal's structure and ground state.", "The crystal's relaxation moved far from the starting structure."], "on_the_method": {"known_error": "We have no test on bands as narrow as its holes', whose masses depend strongly on the functional, and whose real carriers often hop as small polarons."}}, "run_times": {"this_property": ["r²SCAN+rVV10 single point with band energies, 6 runs (12 atoms, 30 k-points): from 9 s (bands at 264 k-points) to 23 s (bands at 320 k-points) on 16 vCPUs, summing to 92 s.", "r²SCAN+rVV10 single point with band energies (12 atoms, 30 k-points, bands at 1 k-point): 12 s on 4 vCPUs (Intel Xeon).", "BoltzTraP2, band interpolation and Boltzmann transport (12 atoms, 9 bands, 652 irreducible k-points): 27 s on 4 vCPUs (Intel Xeon).", "Together these used 27 vCPU-minutes."]}}